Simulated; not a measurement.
{"formula": "Ga3O3N", "space_group": "Pm", "property": "orbital make-up of the electronic states", "method": {"name": "r²SCAN, with Löwdin's projections of the states", "program": "our DFT code", "known_error": "In our tests on 61 crystals, our DFT code and VASP agreed within 0.05 eV on a centre and 1 point on a share nine times in ten, but another choice of orbitals often changes a share by 10 to 60% of itself, and typically moves a centre by 0.1 eV, or by 0.3 for an early metal's d and 0.7 for a metal's p."}, "notes": ["Our DFT code projects the states on free atoms' orbitals, made orthogonal by Löwdin's method, and our own script averages over energy, so counts and shares are approximate.", "A shell's centre is the mean energy of the middle 80% of its filled states, over all its element's atoms, and its marks are the means around their 10% and 90% points. Its count includes its share of the bonds, so a formally empty shell has one too.", "What a shell has below the lowest energy that is counted, as in the 2s bands of N, O and F, is left out, so its count can be short.", "Energies are from the valence-band top, and states are counted down to −12 eV, or −17 for Ga 4s. A shell may have gaps between its marks, so its centre is a mean and needn't be a level. Weight in a distant band can pull a mark far out, and the centre too.", "The shares of the highest filled and the lowest empty state are means over any states that are degenerate with them. Those within 0.3 eV can differ, since a flatter band nearby can outweigh that state.", "The rest of the states lies in shells that aren't named, such as most elements' outer s, or in no orbital, as between the atoms.", "The remaining notes are on the crystal's structure and ground state.", "The gap in r²SCAN is typically 20 to 30% too narrow, by our tests."], "caution": "The crystal's structure or ground state is in some doubt; see the notes after the results.", "values": {"filled_shells": {"Ga 4s": {"electrons_per_atom": 0.6, "centre_eV": -7.04, "lower_mark_eV": -12.7, "upper_mark_eV": -3.7}, "Ga 4p": {"electrons_per_atom": 0.8, "centre_eV": -4.3, "lower_mark_eV": -6.9, "upper_mark_eV": -1.7}, "O 2p": {"electrons_per_atom": 4.9, "centre_eV": -4.06, "lower_mark_eV": -6.9, "upper_mark_eV": -2.1}, "N 2p": {"electrons_per_atom": 4.4, "centre_eV": -2.01, "lower_mark_eV": -5.4, "upper_mark_eV": -0.3}}, "shares_within_0.3_eV_of_the_valence_band_top_percent": {"N 2p": 84, "O 2p": 8, "Ga 4p": 5, "the rest": 3}, "shares_within_0.3_eV_of_the_conduction_band_bottom_percent": {"Ga 4s": 58, "Ga 4p": 6, "O 2p": 4, "N 2p": 2, "the rest": 30}, "shares_of_the_highest_filled_state_percent": {"N 2p": 88, "O 2p": 5, "Ga 4p": 3, "the rest": 3}, "shares_of_the_lowest_empty_state_percent": {"Ga 4s": 65, "Ga 4p": 2, "O 2p": 1, "the rest": 32}}, "structure": {"cell": {"a": 7.997, "b": 6.341, "c": 8.132, "beta": 119.36}, "sites": [["Ga", "1a", 0, 0, 0], ["Ga", "1a", 0.0713, 0, 0.6312], ["Ga", "1a", 0.4236, 0, 0.0553], ["Ga", "1b", 0.0693, 0.5, 0.6363], ["Ga", "1b", 0.4314, 0.5, 0.0562], ["Ga", "1b", 0.9988, 0.5, 0.9994], ["Ga", "2c", 0.2279, 0.2494, 0.3845], ["Ga", "2c", 0.5892, 0.2565, 0.814], ["Ga", "2c", 0.6665, 0.2565, 0.4621], ["O", "1a", 0.1624, 0, 0.8898], ["O", "1a", 0.5358, 0, 0.899], ["O", "1a", 0.8032, 0, 0.5138], ["O", "1b", 0.1658, 0.5, 0.8978], ["O", "2c", 0.158, 0.2482, 0.5826], ["O", "2c", 0.4946, 0.2449, 0.1962], ["O", "2c", 0.4975, 0.236, 0.5561], ["O", "2c", 0.8562, 0.2468, 0.8989], ["N", "1a", 0.1446, 0, 0.2557], ["N", "1b", 0.1533, 0.5, 0.2566], ["N", "1b", 0.5368, 0.5, 0.9005], ["N", "1b", 0.8054, 0.5, 0.5147]], "relaxed_in": "r²SCAN", "starting_structure": "a calculated one from the Alexandria database"}, "ground_state": {"method": "r²SCAN", "program": "our DFT code", "energy_above_hull_meV_per_atom": 71, "magnetic_order": "none"}, "notes_on_the_results": {"notes": ["The remaining notes are on the crystal's structure and ground state.", "Another structure of this formula, one from the Materials Project in space group R-3m, lies 22 meV per atom below the crystal."]}, "run_times": {"this_property": ["Our DFT code, r²SCAN single point with density of states (28 atoms, 4×4×4 k-mesh, 576-point k-mesh for the density of states): 3.9 min on 16 vCPUs (Intel Xeon)."]}}